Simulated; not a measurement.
{"formula": "KIO3", "space_group": "R3", "property": "Pockels effect", "method": {"name": "r²SCAN perturbation theory for χ⁽²⁾, the Raman tensors, the Born charges and the vibrations at Γ, in a clamped cell at 0 K and at low optical frequency", "program": "The DFT code, with our own scripts for combining those by Veithen, Gonze and Ghosez's formula", "known_error": "In our tests of χ⁽²⁾, from which the electrons' part follows, on 17 crystals with gaps over 1.5 eV in r²SCAN, a main entry was typically 15% from the one measured with infrared light and at worst 3 times it, in NaNO₂, and small entries were far rougher."}, "notes": ["The electrons' response keeps r²SCAN's own gap, which is about 3.4 eV on its k-mesh, though a mesh can miss the band edges. The electrons' part of r doesn't rest on the vibrations, and is given for its own best directions.", "The values leave out spin–orbit coupling.", "The remaining notes are on the crystal's structure and ground state.", "The gap in r²SCAN is typically 20 to 30% too narrow, by our tests.", "With spin–orbit coupling a gap in r²SCAN is usually too narrow, so it needn't be nearer the real one than the gap without."], "structure": {"cell": {"a": 12.571, "c": 7.798}, "sites": [["K", "3a", 0, 0, 0], ["K", "9b", 0.0098, 0.5204, 0.0014], ["I", "3a", 0, 0, 0.5081], ["I", "9b", 0.157, 0.334, 0.8366], ["O", "9b", 0.0364, 0.8944, 0.6172], ["O", "9b", 0.0484, 0.7749, 0.9861], ["O", "9b", 0.0839, 0.4157, 0.5743], ["O", "9b", 0.1844, 0.0585, 0.2701]], "relaxed_in": "r²SCAN", "starting_structure": "a calculated one from the Materials Project"}, "values": {"largest_r_pm_per_V": null, "largest_n3r_pm_per_V": null, "largest_n3r_over_the_permittivity_along_the_field_pm_per_V": null, "largest_electrons_part_pm_per_V": 4.5, "refractive_indices_for_light_polarised": {"across c": 1.845, "along c": 1.725}}, "measured": ["Measured on KIO3 (triclinic, P1): refractive index 1.832 (single crystal, at 500 nm, greatest principal value).", "Measured on KIO3 (P1): refractive index 1.8317 (at 589 nm, middle principal value).", "Measured on KIO3 (P1): refractive index 1.6959 (at 589 nm, least principal value).", "Measured on KIO3 (triclinic, P1): refractive index 1.8317 (single crystal, at 589 nm, middle principal value, 298 K).", "Measured on KIO3 (triclinic, P1): refractive index 1.828 (single crystal, at 500 nm, middle principal value)."], "ground_state": {"method": "r²SCAN", "program": "dft", "energy_above_hull_meV_per_atom": 0, "magnetic_order": "none"}, "notes_on_the_results": {"notes": ["No r is given. A polar vibration, at 15i cm⁻¹, is too near zero to tell whether the crystal would distort, since for such a vibration a real frequency under 28 cm⁻¹ can't be told from an imaginary one. That vibration's kinetic energy is 64% O, 25% K and 11% I."]}, "run_times": {"this_property": ["r²SCAN DFPT Raman tensors and χ⁽²⁾ with their ground state (20 atoms, 2×2×2 k-mesh, 4×4×4 k-mesh for the density and further k-points of its own for the field's response): 2.5 min on 16 vCPUs (Intel Xeon).", "r²SCAN DFPT Γ-point phonons, permittivity and Born charges with their ground state (20 atoms, 3×3×3 k-mesh, further k-points of its own for the field's response): 78 s on 16 vCPUs (Intel Xeon).", "Together these used 62 vCPU-minutes."]}}